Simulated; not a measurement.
{"formula": "SnSe", "space_group": "Cmcm", "property": "shifts of the vibrations at Γ with pressure", "method": {"name": "harmonic modes at Γ, from force constants by displacements in r²SCAN+rVV10, in cells with 1% less and more volume, with the shape and atoms relaxed", "program": "The DFT code, with our own scripts for the modes and their slopes", "known_error": "In our tests on 14 insulators without moments, half of 62 measured slopes, all under 10 cm⁻¹ per GPa, were met within 0.4, and nine in ten within 1.1."}, "notes": ["A Grüneisen parameter is −d ln ν/d ln V, and a slope is that times the frequency over the bulk modulus, both at zero pressure and 0 K.", "A line whose frequency is imaginary or zero is given no shift.", "Under 50 cm⁻¹ neither a Grüneisen parameter nor a slope counts as a value, since a small error in the forces can change them much.", "In our tests, two codes' Grüneisen parameters differed by up to 0.15 for lines above 170 cm⁻¹, and mostly by up to 0.4 for those from 90 to 150, and none under 90 was compared. For a line near 90 cm⁻¹ that pressure softens fast, they were −5.9 and −4.4.", "Polar modes are taken at their transverse frequencies.", "A negative frequency is an imaginary one.", "The values leave out spin–orbit coupling.", "The remaining notes are on the crystal's structure and ground state.", "A real form can lie above another if it is made at high pressure or temperature. DFT can also misrank two forms, as r²SCAN puts rutile above anatase, and hcp Co above bcc."], "caution": "Some of these results are doubtful; see the notes after them.", "structure": {"cell": {"a": 4.249, "b": 11.787, "c": 4.224}, "sites": [["Sn", "4c", 0, 0.1252, 0.25], ["Se", "4c", 0, 0.3547, 0.25]], "relaxed_in": "r²SCAN+rVV10", "starting_structure": "a calculated one from the Materials Project"}, "values": {"highest_mode_slope_cm-1_per_GPa": null, "highest_mode_gruneisen_parameter": null, "least_gruneisen_parameter_of_modes_from_50_cm-1": null, "modes": [{"frequency_cm-1": -66, "symmetry": "B1u", "allowed_in": "infrared", "gruneisen_parameter": null, "slope_cm-1_per_GPa": null, "kinetic_energy_and_motion": "Se 60%, Sn 40%; stretches Sn–Se"}, {"frequency_cm-1": -49, "symmetry": "B3u", "allowed_in": "infrared", "gruneisen_parameter": null, "slope_cm-1_per_GPa": null, "kinetic_energy_and_motion": "Se 60%, Sn 40%; stretches Sn–Se"}, {"frequency_cm-1": -19, "symmetry": "B1g", "allowed_in": "Raman", "gruneisen_parameter": null, "slope_cm-1_per_GPa": null, "kinetic_energy_and_motion": "Sn 100%"}, {"frequency_cm-1": 29, "symmetry": "B3g", "allowed_in": "Raman", "gruneisen_parameter": null, "slope_cm-1_per_GPa": null, "kinetic_energy_and_motion": "Sn 100%"}, {"frequency_cm-1": 72, "symmetry": "Ag", "allowed_in": "Raman", "gruneisen_parameter": null, "slope_cm-1_per_GPa": null, "kinetic_energy_and_motion": "Sn 64%, Se 36%"}, {"frequency_cm-1": 104, "symmetry": "B1g", "allowed_in": "Raman", "gruneisen_parameter": null, "slope_cm-1_per_GPa": null, "kinetic_energy_and_motion": "Se 100%"}, {"frequency_cm-1": 104, "symmetry": "B3g", "allowed_in": "Raman", "gruneisen_parameter": null, "slope_cm-1_per_GPa": null, "kinetic_energy_and_motion": "Se 100%"}, {"frequency_cm-1": 157, "symmetry": "B2u", "allowed_in": "infrared", "gruneisen_parameter": null, "slope_cm-1_per_GPa": null, "kinetic_energy_and_motion": "Se 60%, Sn 40%"}, {"frequency_cm-1": 170, "symmetry": "Ag", "allowed_in": "Raman", "gruneisen_parameter": null, "slope_cm-1_per_GPa": null, "kinetic_energy_and_motion": "Se 64%, Sn 36%"}], "bulk_modulus_GPa": 34, "percent_change_of_axes_for_1_percent_of_volume": {"a": 0.2, "b": 0.53, "c": 0.27}}, "measured": ["Measured on SnSe (alpha-SnSe, GeS type, orthorhombic Pnma): bulk modulus 31.1 GPa (synchrotron powder XRD in DAC).", "Measured on SnSe (Pnma): bulk modulus 31 GPa (isothermal)."], "ground_state": {"method": "r²SCAN+rVV10", "program": "dft", "energy_above_hull_meV_per_atom": 20, "magnetic_order": "none"}, "notes_on_the_results": {"notes": ["An imaginary frequency means that in r²SCAN+rVV10 the crystal would distort along that vibration. Moving the atoms along the vibration at 66i cm⁻¹ would lower the space group to Cmc2_1.", "No shift counts as a value, since the structure is unstable as calculated.", "Its harmonic spectrum, by frozen waves, has a mode of 64i cm⁻¹ at Γ, so the crystal may distort at 0 K, and all of this is for the undistorted structure.", "The remaining notes are on the crystal's structure and ground state.", "The crystal lies 20 meV per atom above another structure of this formula, one from the Materials Project in space group Pnma.", "In r²SCAN+rVV10, a gap as narrow as this crystal's is often half the real one, or less."]}, "run_times": {"this_property": ["r²SCAN+rVV10 relaxation in a fixed cell, 2 runs (4 atoms, 420 k-points, 1 step): 11 to 12 s each on 4 vCPUs (AMD EPYC).", "r²SCAN+rVV10 relaxation in a fixed cell, 4 runs (4 atoms, 420 k-points): from 6 s (1 step) to 10 s (4 steps) on 16 vCPUs (AMD EPYC), summing to 33 s.", "r²SCAN+rVV10 finite-difference Γ-point phonons with their ground state, 3 runs (4 atoms, 420 k-points): 25 to 32 s each on 16 vCPUs (AMD EPYC), summing to 86 s.", "Together these used 33 vCPU-minutes."]}}